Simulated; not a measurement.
{"formula": "Pr2TiO5", "space_group": "Pnma", "property": "effective masses", "method": {"name": "r²SCAN without spin–orbit coupling or phonons, as the bare bands' conductivity masses, averaged over each edge's carriers at 300 K", "program": "Our DFT code and BoltzTraP2 26.3.1", "known_error": "We have no test with 4f electrons in the core, and in our tests against HSE06 with spin–orbit coupling, r²SCAN's mean masses were 8% off for the electrons of 12 semiconductors and 13% off for the holes of nine, which were mostly too light."}, "notes": ["A carrier's mass is the harmonic mean over directions.", "The distance to the next band is the least at one k-point, among the states within 0.1 eV of the edge.", "Real 4f levels, which are left out, can lie within the gap, and then take the place of a band edge.", "Values are capped at 50 mₑ. A heavier mass is only rough, and the interpolation's noise can make it far too light.", "Coordinates of k are in the reciprocal axes of the conventional cell.", "The remaining notes are on the crystal's structure and ground state.", "Pr is calculated as trivalent, with its 4f electrons held in the core, so their moment and levels are left out. Its PAW file is pslibrary's, regenerated with an added f projector that was set by agreement with VASP.", "Pr's filled 4f level can really lie above the anions' bands, and narrow the gap greatly.", "The gap in r²SCAN is usually too narrow, unless a real 4f level lies inside it."], "caution": "Some of these results are doubtful; see the notes after them.", "values": {"electron_mass_mₑ": 2.8, "electron_masses_by_direction_mₑ": {"along b": 1.7, "along c": 2.1, "along a": "over 50"}, "electron_density_of_states_mass_mₑ": 4.8, "effective_density_of_conduction_states_at_300_K_per_cm3": 2.6e+20, "conduction_bottom_at": "Γ", "distance_to_the_next_conduction_band_eV": 0.0, "hole_mass_mₑ": 2.8, "hole_masses_by_direction_mₑ": {"along b": 1.9, "along c": 2.0, "along a": "over 50"}, "hole_density_of_states_mass_mₑ": 8.3, "effective_density_of_valence_states_at_300_K_per_cm3": 6e+20, "valence_top_at": "near k = (0.46, 0.36, 0)", "distance_to_the_next_valence_band_eV": 0.0}, "structure": {"cell": {"a": 10.866, "b": 3.878, "c": 11.531}, "sites": [["Pr", "4c", 0.1031, 0.25, 0.2186], ["Pr", "4c", 0.138, 0.25, 0.5562], ["Ti", "4c", 0.1852, 0.25, 0.8744], ["O", "4c", 0.0264, 0.25, 0.8392], ["O", "4c", 0.2229, 0.25, 0.0338], ["O", "4c", 0.2641, 0.25, 0.3772], ["O", "4c", 0.2695, 0.25, 0.7299], ["O", "4c", 0.4907, 0.25, 0.1036]], "relaxed_in": "r²SCAN", "starting_structure": "a calculated one from the Materials Project"}, "ground_state": {"method": "r²SCAN", "program": "our DFT code", "energy_above_hull_meV_per_atom": 0, "magnetic_order_without_4f_moments": "none"}, "notes_on_the_results": {"notes": ["Electrons, whose edge lies at Γ: 1.73 mₑ along b, 2.09 along c and 200 along a, with a harmonic mean of 2.82. Their density-of-states mass, with all bands and valleys, is 4.81 mₑ. At the edge's own wavevector, the next band lies 0.02 eV higher. Among the states within 0.1 eV of the edge, that vertical distance falls to zero.", "Holes, whose edge lies at a point near k = (0.46, 0.36, 0): 1.86 mₑ along b, 1.98 along c and 64 along a, with a harmonic mean of 2.84. Their density-of-states mass, with all bands and valleys, is 8.27 mₑ. Two bands meet at the edge.", "A check of the slopes at some points suggests that the interpolation makes the holes about 10% too heavy."]}, "run_times": {"this_property": ["Our DFT code, r²SCAN single point with band energies, 6 runs (32 atoms, 20 k-points): from 18 s (bands at 28 k-points) to 45 s (bands at 320 k-points) on 16 vCPUs (AMD EPYC), summing to 3.2 min.", "Our DFT code, r²SCAN single point with band energies (32 atoms, 20 k-points, bands at 2 k-points): 16 s on 4 vCPUs (AMD EPYC).", "BoltzTraP2, band interpolation and Boltzmann transport (32 atoms, 17 bands, 459 irreducible k-points): 13 s on 4 vCPUs (Intel Xeon).", "Together these used 53 vCPU-minutes."]}}